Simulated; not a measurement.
{"formula": "Sr3Pd3In8", "space_group": "Immm", "property": "optical response and colour of a metal", "method": {"name": "r²SCAN", "program": "dft", "known_error": "In our tests on 21 metals, its reflectance near 633 nm missed the measured one by 4 percentage points in the median, but by 19 to 28 in copper, TiN and AuAl₂, and in an earlier test by 38 in VN."}, "notes": ["The spectrum is that of independent particles, without local fields or spin–orbit coupling. The free electrons' damping isn't calculated, but taken as 0.1 eV. The transitions between bands are smeared by 0.1 eV, and their lifetimes, which would smooth peaks and dips, are left out.", "A reflectance is a flat surface's at normal incidence, and the colour is that of its mirror reflection in daylight. They and ε are means over polarisations. The film is free-standing and has that mean ε, and the sunlight is AM1.5G. The sphere is far smaller than the wavelength, and a value for a range is a mean over photon energy.", "The lowest plasmon is taken as the first energy at which ε₁ rises through zero with an ε₂ under 2, or under 5 if that zero is sharp. The strongest peak of energy loss can lie far higher. Over 8 eV ε₁ often grazes zero, so the plasmon can be many eV wide, and another zero could have counted. Its energy hasn't been tested against measurement."], "values": {"unscreened_plasma_energy_of_free_electrons_eV": 3.41, "least_unscreened_plasma_energy_over_polarisations_eV": 3.06, "polarisation_of_plasmon_and_onset": "along a", "lowest_plasmon_eV": 11.2, "interband_onset_eV": null, "reflectance_percent": {"450 nm": 58, "550 nm": 57, "633 nm": 60, "650 nm": 60}, "permittivity_at_633_nm": {"ε1": -4.2, "ε2": 23}, "interband_ε2": {"0.5 eV": 43, "0.75 eV": 33, "1 eV": 32, "1.25 eV": 32, "1.5 eV": 29, "2 eV": 22, "3 eV": 12, "5 eV": 4.9}, "plasmonic_quality_−ε1/ε2_at_633_nm": 0.18, "colour_CIELAB": {"L*": 81, "a*": 3, "b*": 0, "C*": 3}, "sunlight_absorbed_by_an_opaque_piece_percent": 40, "daylight_through_a_10_nm_film_percent": 23, "width_of_hyperbolic_range_eV": 0.0, "absorption_of_a_small_sphere_in_water_um2_per_um3": {"400 to 700 nm": 16, "700 to 1350 nm": 4.6}, "mean_interband_ε2_from_800_to_2500_nm": 33}, "structure": {"cell": {"a": 4.703, "b": 11.047, "c": 13.568}, "sites": [["Sr", "2a", 0, 0, 0], ["Sr", "4i", 0, 0, 0.3358], ["Pd", "2d", 0.5, 0, 0.5], ["Pd", "4h", 0, 0.2407, 0.5], ["In", "8l", 0, 0.2866, 0.1132], ["In", "8l", 0, 0.3628, 0.3243]], "relaxed_in": "r²SCAN", "starting_structure": "a calculated one from the Alexandria database"}, "ground_state": {"method": "r²SCAN", "program": "dft", "energy_above_hull_meV_per_atom": 43, "magnetic_order": "none"}, "notes_on_the_results": {"notes": ["The free electrons' plasma energy is 3.41 eV (3.8 along a, 3.3 along b and 3.1 along c). The plasmon is given for light polarised along a, where the crystal conducts best. That polarisation's ε₁ first rises through zero at 0.92 eV, but with an ε₂ of 20 that is too damped to count as a plasmon. The lowest zero that is sharp, or has little loss, is the plasmon at 11.20 eV.", "For light polarised along a, the ε₂ of the transitions between bands is already over 1 at 0.3 eV, the lowest energy that is looked at, so no onset is given. A clear window, in which it stays under 1 just above the plasmon, is looked for only where the plasmon lies under 5 eV.", "At 633 nm, by axis, ε is 0.46 + 27i along a, −5.1 + 17i along b and −7.9 + 25i along c. Depending on the polarisation, it reflects 58% along a, 58% along b and 64% along c, a contrast of 6 points.", "The absorption of a small sphere of it in water has no strong, clear peak between 0.5 and 5 eV, but rises to 108 μm² per μm³ by 5 eV. The sphere's plasmon needs ε₁ near −3.5 and a small ε₂.", "From 1.06 eV to 1.97 eV, ε₁ is negative for one polarisation and positive for another, and that is the widest of several such stretches. But to count as hyperbolic it has to be larger in size than ε₂ in both, and no such range is 0.05 eV wide. Within that stretch it comes nearest at 1.68 eV, where ε is 7.5 + 27i along a, −6.4 + 23i along b and −6.6 + 29i along c."]}, "run_times": {"this_property": ["r²SCAN single point with independent-particle optics (14 atoms, 160 k-points, 80-point k-mesh for the optics, 224 bands, k·p interpolation between the k-points): 2.6 min on 4 vCPUs (AMD EPYC)."]}}